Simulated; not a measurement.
{"formula": "C9H6Cd2Cl3N7", "space_group": "P2_1", "property": "band gap", "method": {"name": "HSE06, without phonons or spin–orbit coupling, but for the values that name the coupling", "program": "dft"}, "notes": ["Coordinates of k are in the reciprocal axes of the conventional cell."], "values": {"band_gap_eV": 4.26, "gap_type": "indirect", "valence_top_at": "Γ", "conduction_bottom_at": "zone-boundary point k = (0.5, 0, 0)", "least_direct_gap_eV": 4.3, "least_direct_gap_at": "zone-boundary point k = (0.5, 0, 0)", "band_gap_with_spin_orbit_eV": 4.26}, "structure": {"cell": {"a": 6.85, "b": 7.295, "c": 14.095, "beta": 92.19}, "sites": [["Cd", "2a", 0.1587, 0, 0.0759], ["Cd", "2a", 0.306, 0.2577, 0.8439], ["C", "2a", 0.0241, 0.2612, 0.6459], ["C", "2a", 0.128, 0.328, 0.3662], ["C", "2a", 0.1826, 0.3536, 0.2737], ["C", "2a", 0.2709, 0.3044, 0.4379], ["C", "2a", 0.3202, 0.2393, 0.6107], ["C", "2a", 0.3794, 0.3537, 0.2521], ["C", "2a", 0.4345, 0.365, 0.1536], ["C", "2a", 0.4689, 0.3062, 0.4177], ["C", "2a", 0.4782, 0.83, 0.6754], ["N", "2a", 0.0198, 0.2929, 0.5541], ["N", "2a", 0.2058, 0.2264, 0.6839], ["N", "2a", 0.2115, 0.2785, 0.532], ["N", "2a", 0.3443, 0.2734, 0.0825], ["N", "2a", 0.4138, 0.9217, 0.9718], ["N", "2a", 0.4149, 0.9593, 0.8792], ["N", "2a", 0.4426, 0.3121, 0.0054], ["H", "2a", -0.0239, 0.326, 0.384], ["H", "2a", 0.105, 0.7654, 0.3125], ["H", "2a", 0.0722, 0.3736, 0.2177], ["H", "2a", 0.3259, 0.8252, 0.6932], ["H", "2a", 0.4182, 0.7883, 0.527], ["H", "2a", 0.4765, 0.2231, 0.6135], ["Cl", "2a", 0.0185, 0.6484, 0.0765], ["Cl", "2a", 0.1496, 0.5797, 0.837], ["Cl", "2a", 0.3708, 0.881, 0.2195]], "relaxed_in": "r²SCAN+rVV10", "starting_structure": "a measured one from the Crystallography Open Database"}, "ground_state": {"method": "r²SCAN+rVV10", "program": "dft", "energy_above_hull_meV_per_atom": 222, "band_gap_eV": 3.51, "magnetic_order": "none"}, "notes_on_the_results": {"notes": ["Spin–orbit coupling doesn't change the gap in r²SCAN on this structure, and so is taken not to change HSE06's."], "on_the_method": {"known_error": "In our tests on ten ionic halides to which it gave 4 to 6 eV, HSE06 was 1.1 to 2.6 eV narrower than the measured band gap."}}, "run_times": {"this_property": ["HSE06 single point with band energies (54 atoms, 8 k-points, bands at 5 k-points): 71 s on 16 vCPUs (AMD EPYC).", "r²SCAN single point, 2 runs (54 atoms): 13 s (18 k-points) and 31 s (75 k-points) on 16 vCPUs (AMD EPYC).", "r²SCAN single point with band energies, 3 runs (54 atoms, 18 k-points): from 19 s (bands at 11 k-points) to 42 s (bands at 43 k-points) on 16 vCPUs (AMD EPYC), summing to 85 s.", "r²SCAN+SOC single point with band energies (54 atoms, 18 k-points, with a search for the band edges over many further k-points): 4.6 min on 16 vCPUs (AMD EPYC).", "Together these used 2.1 vCPU-hours.", "Of these, the runs added for a study of the band edges with spin–orbit coupling (methods run: r²SCAN, r²SCAN+SOC) used 1.8 vCPU-hours.", "A calculation may also rest on runs that weren't added for it."]}}